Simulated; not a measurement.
{"formula": "Rb2Na2BaF7", "space_group": "C2/m", "property": "effective masses", "method": {"name": "r²SCAN without spin–orbit coupling or phonons, as the bare bands' conductivity masses, averaged over each edge's carriers at 300 K", "program": "The DFT code and BoltzTraP2 26.3.1"}, "notes": ["A carrier's mass is the harmonic mean over directions.", "The distance to the next band is the least at one k-point, among the states within 0.1 eV of the edge.", "A density-of-states mass is that of one band with both spins which would hold as many carriers.", "The moments are held in their order, which a real crystal may have lost at 300 K. Another order, even of nearly the same energy, can halve or double a heavy mass.", "Values are capped at 50 mₑ. A heavier mass is only rough, and the interpolation's noise can make it far too light.", "Coordinates of k are in the reciprocal axes of the conventional cell.", "The remaining notes are on the crystal's structure and ground state.", "Where the moments lie on non-metals, the gap in r²SCAN can be far narrower than a hybrid functional's.", "r²SCAN can choose the wrong magnetic order, or give one to a crystal that really has none."], "caution": "Some of these results are doubtful; see the notes after them.", "structure": {"cell": {"a": 23.005, "b": 4.391, "c": 4.084, "beta": 96.36}, "sites": [["Rb", "4i", 0.1855, 0, 0.2031], ["Na", "4i", 0.398, 0, 0.3607], ["Ba", "2a", 0, 0, 0], ["F", "2d", 0, 0.5, 0.5], ["F", "4i", 0.0843, 0, 0.6105], ["F", "4i", 0.3038, 0, 0.28], ["F", "4i", 0.4329, 0, 0.8762]], "relaxed_in": "r²SCAN", "starting_structure": "a calculated one from the Alexandria database"}, "values": {"electron_mass_mₑ": "over 50", "electron_masses_by_direction_mₑ": {"at 22° from c": "over 50", "at 18° from [101]": "over 50", "along b": "over 50"}, "electron_density_of_states_mass_mₑ": 18, "effective_density_of_conduction_states_at_300_K_per_cm3": 1.9e+21, "conduction_bottom_at": "near k = (0, 0.5, 0.5)", "distance_to_the_next_conduction_band_of_its_spin_eV": "over 5", "distance_to_the_conduction_bottom_of_the_other_spin_eV": "over 5", "hole_mass_mₑ": 7.7, "hole_masses_by_direction_mₑ": {"along b": 4.8, "along c": 5.5, "normal to the bc plane": "over 50"}, "hole_density_of_states_mass_mₑ": 18, "effective_density_of_valence_states_at_300_K_per_cm3": 2e+21, "valence_top_at": "near k = (0, 0.5, 0.5)", "distance_to_the_next_valence_band_of_its_spin_eV": 0.0, "distance_to_the_valence_top_of_the_other_spin_eV": 0.02}, "ground_state": {"method": "r²SCAN", "program": "dft", "energy_above_hull_meV_per_atom": 51, "magnetic_order": "ferromagnetic", "kind_of_order_is_decided_in_this_method": false}, "notes_on_the_results": {"notes": ["Electrons, whose edge lies at a point near k = (0, 0.5, 0.5): 74 mₑ at 22° from c, 190 at 18° from [101] and 230 along b, with a harmonic mean of 130. Their density-of-states mass, that of one band with both spins which would hold as many carriers as all their valleys do, is 18.2 mₑ. At the edge's own wavevector, the next band of its spin lies 8.59 eV higher. Among the states within 0.1 eV of the edge, that vertical distance falls to about 6.51 eV. The other spin's edge lies about 6.55 eV higher.", "Holes, whose edge lies at a point near k = (0, 0.5, 0.5): 4.84 mₑ along b, 5.53 along c and 400 normal to the bc plane, with a harmonic mean of 7.69. Their density-of-states mass, that of one band with both spins which would hold as many carriers as all their valleys do, is 18.3 mₑ. At the edge's own wavevector, the next band of its spin lies 0.01 eV lower. Among the states within 0.1 eV of the edge, that vertical distance falls to zero. The other spin's edge lies about 0.02 eV lower.", "HSE06 puts the conduction bottom at zone-boundary point k = (0.5, 0.5, −0.5), so the electrons' masses may differ from these.", "HSE06 puts the valence top at zone-boundary point k = (0.5, 0.5, −0.5), so the holes' masses may differ from these.", "The gap of these bands, 0.25 eV, is well under HSE06's, 1.39, so their edges may be other states than the real ones, or have other shapes.", "The remaining notes are on the crystal's structure and ground state.", "The crystal's relaxation began in space group I4/mmm with 12 atoms in the primitive cell, and didn't keep that symmetry.", "The magnetic order is undecided, since the lowest states are too close to rank with confidence."], "on_the_method": {"known_error": "We have no test on magnets or on bands as narrow as its electrons' and holes', whose masses depend strongly on the functional, and whose real carriers often hop as small polarons."}}, "run_times": {"this_property": ["r²SCAN single point with band energies, 6 runs (12 atoms, 200 k-points, spin-polarised): from 12 s (bands at 2 k-points) to 53 s (bands at 285 k-points) on 16 vCPUs (Intel Xeon), summing to 3.0 min.", "BoltzTraP2, band interpolation and Boltzmann transport (12 atoms, 14 bands, 497 irreducible k-points): 7 s on 4 vCPUs (AMD EPYC).", "Together these used 48 vCPU-minutes."]}}